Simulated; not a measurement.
{"formula": "BaGa2Si2O8", "space_group": "C2/c", "property": "relaxed structure and ground state", "method": {"name": "BLYP", "program": "dft", "in_general": "The crystal is relaxed with density functional theory in a plane-wave PAW code, using BLYP, a GGA functional, with spin. DFT starts from a learned potential's guess (PET-MAD or PET-OMat) where that lies near the starting structure, and from the starting structure too where the guess goes far. A few collinear magnetic orders are tried wherever a moment survives, and the relaxation keeps the starting symmetry unless such an order lowers it. All this is at 0 K, for perfectly ordered crystals, without zero-point energy, spin–orbit coupling, a Hubbard U or long-range dispersion forces."}, "structure": {"cell": {"a": 13.758, "b": 13.508, "c": 8.906, "beta": 100.73}, "sites": [["Ba", "8f", 0.1848, 0.2512, 0.2141], ["Ga", "8f", 0.076, 0.1253, 0.5369], ["Ga", "8f", 0.1303, 0.4343, 0.887], ["Si", "8f", 0.0764, 0.362, 0.5226], ["Si", "8f", 0.1439, 0.0713, 0.9055], ["O", "8f", 0.0442, 0.3674, 0.9912], ["O", "8f", 0.0605, 0.1217, 0.993], ["O", "8f", 0.1071, 0.2505, 0.4694], ["O", "8f", 0.1158, 0.431, 0.3936], ["O", "8f", 0.1322, 0.0489, 0.402], ["O", "8f", 0.1367, 0.3824, 0.6965], ["O", "8f", 0.1448, 0.1174, 0.7355], ["O", "8f", 0.249, 0.1154, 0.0052]], "relaxed_in": "BLYP", "starting_structure": "a measured one from the Crystallography Open Database", "before_relaxation": {"space_group": "C2/c", "cell": {"a": 13.468, "b": 13.212, "c": 8.726, "beta": 100.88}, "sites": [["Ba", "8f", 0.1848, 0.2497, 0.2153], ["Ga", "8f", 0.0763, 0.1245, 0.5335], ["Ga", "8f", 0.1311, 0.4343, 0.8858], ["Si", "8f", 0.0763, 0.3628, 0.5206], ["Si", "8f", 0.144, 0.0694, 0.9024], ["O", "8f", 0.0448, 0.3687, 0.9911], ["O", "8f", 0.0597, 0.1175, 0.9943], ["O", "8f", 0.1061, 0.2502, 0.4688], ["O", "8f", 0.1159, 0.4308, 0.3897], ["O", "8f", 0.1349, 0.0521, 0.398], ["O", "8f", 0.1383, 0.3838, 0.6954], ["O", "8f", 0.1434, 0.1179, 0.7317], ["O", "8f", 0.2499, 0.1159, 0.0041]]}}, "values": {"volume_Å3_per_atom": 15.64, "density_g_per_cm3": 3.77, "formation_energy_eV_per_atom": -2.619, "band_gap_eV": 3.93, "least_direct_gap_eV": 3.96, "magnetic_order": "none"}, "measured": ["Measured at an unlisted temperature: a = 13.468 Å, b = 13.212 Å, c = 8.726 Å and β = 100.88° (Kroll et al., Acta Crystallographica B 34, 359, 1978; COD 2106371). The relaxed volume is 6.7% larger. In the measured cell, the relaxed fractional coordinates put every atom within 0.07 Å of its measured place."], "notes_on_the_results": {"notes": ["Relaxed BaGa₂Si₂O₈: space group C2/c, 52 atoms in the primitive cell, 15.64 Å³ per atom, 3.77 g/cm³", "Neighbours: Ba has 9 O at 2.69 to 3.35 Å [1 more O at 3.62 Å]. Ga1 and Ga2 have 4 O at 1.83 to 1.88 Å [GaO₄ tetrahedron, angles 98 to 118°]. Si1 and Si2 have 4 O at 1.63 to 1.66 Å [SiO₄ tetrahedron, angles 100 to 116°]. O1, O2, O3 and O7 have 1 Si at 1.64 to 1.66 Å, 1 Ga at 1.85 to 1.87 Å (Si–O–Ga 130 to 145°) and 1 Ba at 2.69 to 2.95 Å. O4, O5 and O6 have 1 Si at 1.63 to 1.65 Å, 1 Ga at 1.83 to 1.86 Å (Si–O–Ga 126 to 146°) and 1 Ba at 3.03 to 3.35 Å. O8 has 1 Si at 1.66 Å, 1 Ga at 1.88 Å (Si–O–Ga 138°) and 2 Ba at 2.87 and 2.92 Å. The shortest Ga–Si distance is 3.11 Å, Ba–Si 3.63 Å, Ba–Ga 3.79 Å and Ga–Ga 3.94 Å.", "Formation energy: −2.619 eV per atom, from bcc Ba (space group Im-3m), α-Ga (space group Cmce), Si (space group Fd-3m) and O₂ molecules.", "Magnetism: no moments survive from a start with parallel spins.", "Band gap (BLYP): 3.93 eV, indirect, from the zone-boundary point k = (1, 0, 0) to Γ. The least direct gap is 3.96 eV, at Γ. Here k is in the reciprocal axes of the conventional cell."]}, "run_times": {"this_calculation": ["The learned potential PET-MAD, first guess at the structure, which DFT may not use (52 atoms): 23 s on 4 vCPUs (AMD EPYC).", "BLYP single point, 2 runs (52 atoms): 12 s (18 k-points, spin-polarised) and 21 s (54 k-points) on 16 vCPUs.", "BLYP relaxation (52 atoms, 18 k-points, 6 steps): 21 s on 16 vCPUs (Intel Xeon).", "BLYP single point with band energies, 2 runs (52 atoms, 12 k-points): 19 s (bands at 19 k-points) and 46 s (bands at 59 k-points) on 16 vCPUs.", "Together these used 33 vCPU-minutes."]}}